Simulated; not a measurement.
{"formula": "Ti5P3", "space_group": "P6_3/mcm", "property": "magnetic ground state among collinear orders", "method": {"name": "r²SCAN", "program": "dft", "known_error": "On metals with no moment on V to Ni or in an f shell in our tests, it told rightly whether a magnet has a net moment or is an antiferromagnet in 4 of 7, gave moments to 7 of 18 that have no magnetic order, and made weak magnets' moments several times too large. Its competing phases and elements may have used one too. Put on one zero, their energies agreed within 0.13 meV per atom in nine of ten, but about one magnetic run in fifty ended in another state."}, "notes": ["The moments are spins alone, and a site's is that within a sphere whose radius is about 0.4 of its atom's shortest bond.", "A label such as Ti2 counts that element's sites, in the structure's order.", "The polarisation is averaged over about 0.1 eV."], "caution": "Some of these results are doubtful; see the notes after them.", "values": {"magnetic_order": "ferromagnetic", "kind_of_order_is_decided_in_this_method": false, "net_moment_μB_per_formula_unit": 1.04, "magnetisation_T": 0.1, "site_moments_μB": {"Ti2": 0.23}, "spin_polarisation_at_fermi_level_percent": 22, "list_of_orders": [{"order": "parallel spins", "energy_meV_per_magnetic_atom": 0}, {"order": "spins opposed in 2/3 of the Ti2–Ti2 pairs at 4.33 Å", "energy_meV_per_magnetic_atom": 0.7}, {"order": "no moments", "energy_meV_per_magnetic_atom": 2.2}]}, "structure": {"cell": {"a": 7.27, "c": 5.05}, "sites": [["Ti", "4d", "1/3", "2/3", 0], ["Ti", "6g", 0.2583, 0, 0.25], ["P", "6g", 0.6164, 0, 0.25]], "relaxed_in": "r²SCAN", "starting_structure": "a calculated one from the Materials Cloud three-dimensional crystals database, as copied in the data set Massive Atomic Diversity"}, "ground_state": {"method": "r²SCAN", "program": "dft", "energy_above_hull_meV_per_atom": 33}, "notes_on_the_results": {"notes": ["By their coarse meshes of k-points, the list's energies can be several meV off.", "Another structure of this formula, one from the Materials Project in space group Pnma, lies 11 meV per atom below the crystal.", "The magnetic order is undecided, since the lowest states are too close to rank with confidence. One of them has opposed spins and no net moment, and the values are for another. DFT often gives a metal weak moments that the real one lacks, so this one's may not be real.", "This is the lowest state found from 11 collinear starts. The list's distances and energies, per magnetic atom, are from rougher runs with fewer k-points, on the structure relaxed from parallel spins. With the full k-points, and relaxed only where that promised a gain, the best other state lies 1.4 meV per magnetic atom higher. The atoms that count as magnetic here are 3/5 of the Ti."]}}